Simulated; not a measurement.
{"formula": "Cr2Ni9Ga", "space_group": "P4/mmm", "property": "relaxed structure and formation energy", "method": {"name": "r²SCAN", "program": "dft", "known_error": "On magnetic metals in our tests, it missed measured formation enthalpies by 0.08 eV per atom and volumes by 2% on average. Its competing phases and elements may have used any of our builds. Put on one zero, their energies agreed within 0.13 meV per atom in nine of ten, but about one magnetic run in fifty ended in another state."}, "notes": ["A learned potential took the relaxation's first steps, and DFT finished it. No distortion of lower symmetry was looked for, except any that an order of spins or orbitals brings, so the crystal may be unstable against one.", "The hull is built from a list of measured and predicted phases of these elements, in the same method. Most of those were relaxed by a learned potential and then loosely by DFT, which in a few left the potential's cell as it was.", "In our tests the cohesive energies of 22 transition metals missed by 0.4 eV per atom on average, and a compound carries its elements' errors in proportion.", "The states at the Fermi level are averaged over about 0.1 eV.", "A label such as Ni1 counts that element's sites, in the structure's order.", "Our list of phases has no other structure of this formula, so none was compared.", "r²SCAN puts the magnetic metals Cr, Fe and Co too low in energy beside many of their compounds, so one that has been made can seem unstable, most of all where that element is among its competing phases. In our tests, the formation energies of CoSb, Co₂P, Zr₂Co, HfCo₂, FeGe, FeSi and Cr₃Si lay about 0.1 to 0.2 eV per atom above measured ones, but those of Pt's alloys with Cr or Fe (CrPt₃, FePt, FePt₃ and Fe₃Pt) lay about as far below.", "r²SCAN can give a metal moments that are too large, or that the real one lacks, and can choose the wrong order."], "values": {"formation_energy_eV_per_atom": -0.078, "energy_above_hull_meV_per_atom": 15, "cohesive_energy_eV_per_atom": 4.39, "band_gap_eV": 0.0, "states_at_fermi_level_per_eV_per_atom": 1.01, "unenhanced_sommerfeld_coefficient_mJ_per_K2_per_mol_of_atoms": 2.37, "density_g_per_cm3": 8.84, "volume_Å3_per_atom": 10.99, "magnetic_order": "ferrimagnetic", "kind_of_order_is_decided_in_this_method": true, "net_moment_μB_per_formula_unit": 3.46, "dimensions_of_bonding": 3, "is_polar": false, "nearest_neighbours_Å": {"Cr–Ni": 2.49, "Ni–Ga": 2.49, "Ni–Ni": 2.49}, "neighbours": {"Cr": "12 Ni (8 at 2.49 and 4 at 2.50 Å) [cuboctahedron]", "Ni1": "4 Ga at 2.49 Å and 8 Ni at 2.50 Å [cuboctahedron]", "Ni2": "8 Ni (4 at 2.49 and 4 at 2.50 Å) and 4 Cr at 2.50 Å [cuboctahedron]", "Ni3": "8 Ni (4 at 2.49 and 4 at 2.50 Å) and 4 Cr at 2.49 Å [cuboctahedron]", "Ni4": "8 Ni (6 at 2.49 and 2 at 2.50 Å), 2 Cr at 2.49 Å and 2 Ga at 2.50 Å [cuboctahedron]", "Ga": "12 Ni (4 at 2.49 and 8 at 2.50 Å) [cuboctahedron]"}, "shortest_distances_of_other_pairs_Å": {"Cr–Cr": 3.52, "Ga–Ga": 3.52, "Cr–Ga": 3.54}, "lowest_mixture_of_other_formulas": [{"formula": "CrNi12Ga3", "space_group": "P4/mmm", "share_of_atoms": 0.444, "formation_energy_eV_per_atom": -0.21, "structure_is_from": "Alexandria"}, {"formula": "Ni", "share_of_atoms": 0.417}, {"formula": "Cr", "share_of_atoms": 0.139}], "energy_above_that_mixture_meV_per_atom": 15}, "structure": {"cell": {"a": 3.524, "c": 10.62}, "sites": [["Cr", "2g", 0, 0, 0.3329], ["Ni", "1c", 0.5, 0.5, 0], ["Ni", "2e", 0, 0.5, 0.5], ["Ni", "2h", 0.5, 0.5, 0.3324], ["Ni", "4i", 0, 0.5, 0.1674], ["Ga", "1a", 0, 0, 0]], "relaxed_in": "r²SCAN", "before_relaxation": {"source": "a calculated one from the Alexandria database", "space_group": "P4/mmm", "cell": {"a": 3.552, "c": 10.697}, "sites": [["Cr", "2g", 0, 0, 0.3327], ["Ni", "1c", 0.5, 0.5, 0], ["Ni", "2e", 0, 0.5, 0.5], ["Ni", "2h", 0.5, 0.5, 0.3344], ["Ni", "4i", 0, 0.5, 0.1708], ["Ga", "1a", 0, 0, 0]]}}, "notes_on_the_results": {"notes": ["The formation energy is relative to antiferromagnetic bcc Cr, ferromagnetic fcc Ni and α-Ga.", "The relaxed crystal is itself among the listed phases, one from Alexandria."]}, "run_times": {"relaxation_and_ground_state": ["The learned potential PET-OMat, first guess at the structure, which DFT may not use (12 atoms): 10 s on 4 vCPUs (Intel Xeon).", "r²SCAN single point, 6 runs (12 atoms): from 11 s (324 k-points, light settings) to 31 s (324 k-points, spin-polarised, light settings) on 4 vCPUs (AMD EPYC), summing to 2.2 min.", "r²SCAN single point, 14 runs (spin-polarised): from 15 s (24 atoms, 192 k-points, light settings) to 2.0 min (48 atoms, 96 k-points, light settings) on 16 vCPUs (AMD EPYC), summing to 7.8 min.", "r²SCAN relaxation, 2 runs (spin-polarised, 5 steps): 15 s (12 atoms, 288 k-points) and 29 s (24 atoms, 144 k-points) on 16 vCPUs (AMD EPYC).", "r²SCAN single point with band energies (12 atoms, 800 k-points, bands at 164 k-points, spin-polarised): 29 s on 16 vCPUs (AMD EPYC).", "Together these used 2.6 vCPU-hours."]}}